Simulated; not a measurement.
{"formula": "Ba3W2O9", "space_group": "R-3c", "property": "point defect", "of": {"defect": "V on W's site"}, "method": {"name": "HSE06 supercell at one k-point, with the atoms held where r²SCAN left them after a search in PBEsol, and corrected for its size", "program": "VASP 6.6.1, with our DFT code for the band gap and the permittivities, and pydefect 0.10.1 for the correction", "known_error": "Twelve levels of V to Ni in five semiconductors, none an oxide or halide, lay 0.2 eV too near the valence band on average and up to 0.75."}, "notes": ["Charges from +3 to −2 were calculated, in a supercell of 56 atoms whose images lie 10.2 Å apart. There, at one mean-value k-point, away from Γ, VASP relaxed 22 defect structures with PBEsol, and then, with r²SCAN, the best at each charge that the defect held. A relaxation stops, often at its first step in the second functional, once it is predicted to gain under 4 meV more in the first or 8 meV in the second, and that gain is counted. One that runs out of steps may have up to 50 meV left. The size correction (after Kumagai and Oba) uses a static permittivity of 17.2 to 18.2 by axis.", "Where V has a partly filled d or f shell, its levels are less sure, since its structures and spins are r²SCAN's, and a hybrid too can misplace such a shell.", "This V has no valence electron left to give once the defect's charge is −1, so at +1 the further holes are on the host's atoms, some of which may have formed a new bond. Only the nearest neighbours are listed, so longer bonds may be left out.", "The remaining notes are on the crystal's structure and ground state.", "In a wide-gap oxide of Ti, V, Nb, Ta, Mo or W, the gap in r²SCAN is typically 0 to 15% below the measured edge of absorption, by our tests."], "caution": "Some of these results are doubtful; see the notes after them.", "values": {"host_band_gap_eV": 5.01, "stable_charges": [1, 0, -1, -2], "further_charges_may_be_stable": true, "transition_levels": [{"charges": "+1/0", "above_valence_band_eV": 1.22, "below_conduction_band_eV": 3.79}, {"charges": "0/-1", "above_valence_band_eV": 1.22, "below_conduction_band_eV": 3.79}, {"charges": "-1/-2", "above_valence_band_eV": 4.03, "below_conduction_band_eV": 0.98}]}, "structure": {"cell": {"a": 10.158, "c": 13.996}, "sites": [["Ba", "18e", 0.3291, 0, 0.25], ["W", "12c", 0, 0, 0.145], ["O", "18e", 0.8549, 0, 0.25], ["O", "36f", -0.0014, 0.1604, 0.0897]], "relaxed_in": "r²SCAN", "starting_structure": "a measured one from the Crystallography Open Database"}, "ground_state": {"method": "r²SCAN", "program": "our DFT code", "energy_above_hull_meV_per_atom": 0, "magnetic_order": "none"}, "notes_on_the_results": {"notes": ["VASP then ran HSE06 on five of the defect's structures and on the perfect cell, with the atoms held. Those are the states that were stable in r²SCAN or might become so, and the hybrid hasn't tested any other charge. The valence-band top is the perfect cell's highest level, moved by r²SCAN's step from its k-point to the true top, and the gap of 5.0 eV is HSE06's by our DFT code. These values leave out spin–orbit coupling, which narrows the ground state's gap by 0.05 eV.", "A charge of +2 isn't counted, since in r²SCAN the last carrier at +2 lies on the host, and is repelled by the defect.", "As the Fermi level rises through the gap, the defect's charge seems to go from +2 to +1, then 0, then −1, then −2. (+2/+1) isn't settled, and came out 0.45 eV above the valence-band top and 4.56 eV below the conduction-band bottom. (+1/0) lies 1.22 eV above the valence-band top and 3.79 eV below the conduction-band bottom. (0/−1) lies 1.22 eV above the valence-band top and 3.79 eV below the conduction-band bottom. (−1/−2) lies 4.03 eV above the valence-band top and 0.98 eV below the conduction-band bottom.", "Counting from the valence-band top, the study from r²SCAN's energies, in the same gap, has (+2/+1) at 0.52 eV; (+1/0) at 0.90 eV; (0/−1) at 1.24 eV; (−1/−2) at 4.43 eV. Not all of that study's levels are settled.", "At a charge of −1, it has 6 O at 1.74 to 2.17 Å, where W had 6 O at 1.81 to 2.08 Å. At a charge of −2, with one unpaired electron and 92% of the atoms' spin on one V, it has 6 O at 1.78 to 2.19 Å, where W had 6 O at 1.81 to 2.08 Å. At a charge of 0, with one unpaired electron and 89% of the atoms' spin on two O, it has 6 O at 1.72 to 2.18 Å, where W had 6 O at 1.81 to 2.08 Å. At a charge of +1, it has 5 O at 1.68 to 1.91 Å, where W had 6 O at 1.81 to 2.08 Å (of which 1 O is now 2.40 Å away), and lies 0.4 Å off the site, and one O atom has moved 0.8 Å off its site. At a charge of +2, with one unpaired electron and 88% of the atoms' spin on two O, it has 6 O at 1.66 to 2.24 Å, where W had 6 O at 1.81 to 2.08 Å, and lies 0.6 Å off the site, and one O atom has moved 0.9 Å off its site.", "At a charge of +2, HSE06 leaves a force of 1.9 eV/Å, net of any in the perfect cell, on an atom, so that state might gain up to some tenths of an eV by relaxing.", "The charge 0 is stable by only 0.01 eV, which is within this method's error, so it may not be stable at all. In the study in r²SCAN, the last hole at a charge of +1 is bound hardly more deeply, if at all, than one that traps itself in the perfect crystal, which gains 0.82 eV with its self-interaction avoided. So it may belong or pass to the host, and that charge may not be stable. In the study in r²SCAN, the last electron at a charge of −2 is bound hardly more deeply, if at all, than one that traps itself in the perfect crystal, which gains 0.74 eV with its self-interaction avoided. So it may belong or pass to the host, and that charge may not be stable. In such a compound of W, HSE06's gap may be too wide as well as too narrow, and the levels' depths err with it."]}, "run_times": {"this_property": ["Our DFT code, HSE06 single point with band energies (28 atoms, 3×3×3 k-mesh, bands at 2 k-points): 1.7 min on 16 vCPUs (AMD EPYC).", "Our DFT code, r²SCAN single point with band energies (28 atoms, 54 k-points, bands at 4 k-points): 16 s on 4 vCPUs (AMD EPYC).", "Our DFT code, r²SCAN DFPT Γ-point phonons, permittivity and Born charges with their ground state (28 atoms, 3×3×3 k-mesh, further k-points of its own for the field's response): 56 s on 16 vCPUs (AMD EPYC).", "pydefect, finite-size charge corrections, 26 runs: 2 to 3 s each on 4 vCPUs (AMD EPYC), summing to 57 s.", "Its runs, timed or not, include those on the perfect crystal, and the semilocal search for the defect's structures."]}}